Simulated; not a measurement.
{"material": "amorphous Al₆₁Hf₁₈Si₁₄Zr₇ oxide", "nominal_atomic_percent": {"Al": 22.63, "Hf": 6.68, "O": 62.89, "Si": 5.19, "Zr": 2.6}, "how_its_cells_were_made": "The learned potential PET-MAD-S 1.6 cooled 6 melts of about 99 atoms (starting temperature 2900 to 3800 K) at 65 to 84 K/ps, with its pressure corrected to DFT's, to 45% of their starting temperature, and then to 300 K in a few ps. VASP, in r²SCAN+rVV10 without spin, then relaxed each glass's atoms and volume at 0 K. Springs kept the hot anions from pairing. So fast a quench leaves more disorder than a real glass has, and the composition may really crystallise or unmix.", "cells": 6, "density": {"method": "The volume that VASP's r²SCAN+rVV10 gave after the learned potential's quench.", "known_error": "It was 4% from the measured density (root mean square) in 45 oxide glasses and dense films.", "g_per_cm3": 4.74}, "thermal_conductivity": {"method": "Calculated by the harmonic theory of Allen and Feldman, in r²SCAN+rVV10 without spin, by our plane-wave PAW DFT code. That relaxed each cell's atoms again at its volume, to 0.003 eV/Å, and found its force constants by perturbation theory, at 500 eV and Γ. They were interpolated to 4×4×4 wavevectors, with the long-ranged forces of the Born charges. A mode's diffusivity sums its couplings to the others by the heat flux, and we gave that sum's delta function a Gaussian's standard deviation of 1.4 to 1.5 meV, which is four spacings of the lower half of the modes. The modes have Bose–Einstein statistics, and the structure is frozen at every temperature. Anharmonicity, the long free paths of sound waves, any electrons' heat and a film's interfaces are left out.", "known_error": "It usually reads low, and it failed its check on films. For about 55 bulk oxide glasses at room temperature, it gave a median 0.8 of the measured value, and 0.65 to 1.1 for eight in ten. About a quarter of those were measured as diffusivities, which we multiplied by our own heat capacities. For 19 oxide and nitride films the median was 0.8 too, but that range was 0.5 to 1.6, and it predicted the changes between one laboratory's films no better than assuming none. In–Zn and In–Ga–Zn oxides read 0.45 to 0.75, and no oxide of Hf or Zr could be checked. Other temperatures are nearly unchecked, and the cold values can be much lower still, as Si₃N₄'s was at 100 K.", "numerical_tests": "In tests on three to fourteen oxide cells each, other k-points, a higher cutoff or HSE06 moved the value at 300 K by under 2%. Twice the atoms moved Al₂O₃'s by 2%, and SiO₂'s by −1 ± 8%. VASP's force constants, with our own sum, agreed within 3% in two cells.", "cautions": ["Some of these results are doubtful; see the notes after them."], "at_300_k_w_per_m_k": 1.05, "its_standard_error_over_the_cells": 0.02, "by_cell_at_300_k_w_per_m_k": {"1": 1.12, "2": 1.02, "3": 0.958, "4": 1.08, "5": 1.07, "6": 1.06}, "thermal_diffusivity_at_300_k_mm2_per_s": 0.428, "by_temperature_w_per_m_k": {"100 K": 0.415, "150 K": 0.641, "200 K": 0.82, "250 K": 0.954, "300 K": 1.05, "400 K": 1.18, "500 K": 1.26, "600 K": 1.3}, "notes_on_the_results": {"cautions": ["In cells 2 and 4, some interpolated modes away from Γ are imaginary, and are left out.", "In cell 4, halving or doubling the Gaussian changes the value at 100 K by 17%."]}}, "minimum_thermal_conductivity": {"method": "Cahill and Pohl's formula, for comparison, with the speeds of sound from Voigt's averages of VASP's r²SCAN+rVV10 elastic constants. For those a learned potential proposed how the ions follow a strain.", "known_error": "For about 75 oxides and nitrides, the value at 300 K was a median 1.0 times the measured one, and 0.7 to 1.6 for eight in ten. Such cells' Young's moduli average about a fifth under the measured ones, so the speeds are probably a tenth low.", "longitudinal_and_transverse_speeds_km_per_s": [6.36, 3.43], "at_300_k_w_per_m_k": 1.2, "at_high_temperature_w_per_m_k": 1.5}, "thermodynamics": {"method": "Our harmonic sums over the same r²SCAN+rVV10 modes of our DFT code, at constant volume.", "known_error": "They weren't checked against measurements. They leave out anharmonicity, expansion, the glass transition and the configurational entropy.", "heat_capacity_j_per_g_k": {"100 K": 0.167, "150 K": 0.28, "200 K": 0.377, "250 K": 0.456, "300 K": 0.518, "400 K": 0.604, "500 K": 0.656, "600 K": 0.688}, "vibrational_entropy_at_300_k_j_per_k_and_mole_of_atoms": 14.8, "zero_point_energy_mev_per_atom": 86.8}, "vibrations": {"method": "Our sums over the same harmonic r²SCAN+rVV10 modes and Allen–Feldman diffusivities of our DFT code, with the cells pooled. A participation ratio is 1 where all atoms share a mode's energy equally.", "known_error": "They weren't checked against measurements. In four cells of various glasses, VASP's wavenumbers agreed within about 5 cm⁻¹ (root mean square). So small a cell describes the lowest band poorly, and overstates a localised mode's participation ratio.", "columns": ["per cent of the modes", "their mean diffusivity in mm²/s", "per cent of the conductivity at 300 K", "their mean participation ratio at Γ", "per cent of the infrared intensity at Γ, by the Born charges of every cell"], "by_wavenumber_per_cm": {"0 to 100": [4.5, 0.756, 11.9, 0.14, 0.7], "100 to 200": [12.0, 0.483, 19.5, 0.31, 2.8], "200 to 300": [14.4, 0.463, 20.8, 0.46, 6.9], "300 to 400": [14.3, 0.436, 17.4, 0.45, 11.3], "400 to 500": [12.9, 0.401, 12.5, 0.44, 14.1], "500 to 600": [11.7, 0.345, 8.2, 0.4, 17.7], "600 to 700": [9.8, 0.294, 4.8, 0.33, 14.4], "700 to 800": [7.3, 0.259, 2.5, 0.25, 11.6], "800 to 900": [7.0, 0.209, 1.5, 0.17, 9.2], "900 to 1000": [3.7, 0.186, 0.6, 0.11, 5.7], "1000 to 1100": [1.8, 0.154, 0.2, 0.06, 4.4], "1100 to 1200": [0.4, 0.071, 0.0, 0.03, 1.0], "1200 to 1300": [0.1, 0.015, 0.0, 0.02, 0.1]}}, "dielectric_response": {"method": "Perturbation theory in r²SCAN+rVV10 by our DFT code, on a shifted 2×2×2 mesh, with the ions' part from the harmonic modes at Γ. One soft mode can dominate that part in a cell, so these are medians over every cell.", "known_error": "These weren't themselves checked against measurements. In 356 oxide cells both constants were a median 2% above those of a method in VASP, whose static constant erred by about 25% against measured oxides. That one was 1.6 to 1.8 times too high for five of nine films with much La or Zr, and only 0.4 to 0.6 of the four highest measured constants, those of Nb₂O₅, SrTa₂O₆, LaLuO₃ and a bismuth borate.", "electronic_dielectric_constant": 3.25, "static_dielectric_constant": 12.4, "mean_born_charges_e": {"Al": 2.92, "Hf": 4.56, "O": -2.0, "Si": 3.31, "Zr": 4.63}}, "run_times": ["r²SCAN+rVV10 relaxation, perturbation theory with a field and Allen–Feldman sums in our DFT code, 6 runs (97 to 102 atoms): 400 to 572 s each on 16 vCPUs (AMD EPYC)."]}